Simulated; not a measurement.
{"formula": "SrRhSbO6", "space_group": "P312", "property": "effective masses", "method": {"name": "r²SCAN without spin–orbit coupling or phonons, as the bare bands' conductivity masses, averaged over each edge's carriers at 300 K", "program": "The DFT code and BoltzTraP2 26.3.1", "known_error": "We have no test on magnets or on bands as narrow as its electrons', whose masses depend strongly on the functional, and whose real carriers often hop as small polarons."}, "notes": ["A carrier's mass is the harmonic mean over directions.", "The distance to the next band is the least at one k-point, among the states within 0.1 eV of the edge.", "The moments are held in their order, which a real crystal may have lost at 300 K. Another order, even of nearly the same energy, can halve or double a heavy mass.", "Values are capped at 50 mₑ. A heavier mass is only rough, and the interpolation's noise can make it far too light.", "The remaining notes are on the crystal's structure and ground state.", "The ground state's two gaps alone don't show whether spin–orbit coupling has inverted the bands.", "The magnetic orders were compared without spin–orbit coupling, which is strong on Rh, and can change which is lowest.", "r²SCAN can choose the wrong magnetic order, or give one to a crystal that really has none."], "caution": "Some of these results are doubtful; see the notes after them.", "structure": {"cell": {"a": 5.234, "c": 5.391}, "sites": [["Sr", "1a", 0, 0, 0], ["Rh", "1d", "1/3", "2/3", 0.5], ["Sb", "1f", "2/3", "1/3", 0.5], ["O", "6l", 0.0049, 0.3805, 0.2962]], "relaxed_in": "r²SCAN", "starting_structure": "a calculated one from the Alexandria database"}, "values": {"electron_mass_mₑ": 32, "electron_masses_by_direction_mₑ": {"in the ab plane": 22, "along c": "over 50"}, "electron_density_of_states_mass_mₑ": 29, "effective_density_of_conduction_states_at_300_K_per_cm3": 3.9e+21, "distance_to_the_next_conduction_band_of_its_spin_eV": 0.0, "hole_mass_mₑ": 2.0, "hole_masses_by_direction_mₑ": {"in the ab plane": 1.4, "along c": 31}, "hole_density_of_states_mass_mₑ": 3.5, "effective_density_of_valence_states_at_300_K_per_cm3": 1.7e+20, "distance_to_the_next_valence_band_of_its_spin_eV": 0.52}, "ground_state": {"method": "r²SCAN", "program": "dft", "energy_above_hull_meV_per_atom": 82, "magnetic_order": "antiferromagnetic"}, "notes_on_the_results": {"notes": ["Spin–orbit coupling, which is left out, takes much of r²SCAN's gap, so the real masses may be far from these, and even several times lighter.", "Electrons: 21.8 mₑ in the ab plane and 1100 along c, with a harmonic mean of 32.4. Their density-of-states mass, with all bands and valleys, is 29.1 mₑ. At the edge's own wavevector, the next band of its spin lies 0.23 eV higher. Among the states within 0.1 eV of the edge, that vertical distance falls to zero.", "HSE06 puts a band edge in another valley, so the masses may differ from these.", "The gap of these bands, 0.18 eV, is well under HSE06's, 1.40, but HSE06 can overstate the gaps of such compounds, so either may be the nearer.", "The real crystal may be a metal, without these band edges.", "The magnetic cell is twice as large as the crystal's primitive cell. That folds the bands, so the next band can be the same one, brought from another wavevector.", "The remaining notes are on the crystal's structure and ground state.", "Without a U, the gap in r²SCAN of a compound with moments on an open d shell can be several times too narrow."]}, "run_times": {"this_property": ["r²SCAN single point with band energies, 6 runs (18 atoms, 500 k-points, spin-polarised): from 23 s (bands at 2 k-points) to 86 s (bands at 320 k-points) on 16 vCPUs (AMD EPYC), summing to 5.0 min.", "BoltzTraP2, band interpolation and Boltzmann transport (18 atoms, 6 bands, 168 irreducible k-points): 7 s on 4 vCPUs (AMD EPYC).", "Together these used 81 vCPU-minutes."]}}